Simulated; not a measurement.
{"formula": "Cu2GaBS4", "space_group": "I-4", "property": "point defect", "of": {"defect": "Mg on Ga's site"}, "method": {"name": "HSE06 supercell at one k-point, with the atoms held where r²SCAN left them after a search in PBEsol, and corrected for its size", "program": "VASP 6.6.1, with our DFT code for the band gap and the permittivities, and pydefect 0.10.1 for the correction", "known_error": "Only two deep acceptors' levels were checked, which were 0.06 and 0.13 eV deeper than measured."}, "notes": ["Charges from +1 to −1 were calculated, in a supercell of 48 atoms whose images lie 9.5 Å apart. There, at one mean-value k-point, away from Γ, VASP relaxed eight defect structures with PBEsol, and then, with r²SCAN, the best at each charge that the defect held. A relaxation stops, often at its first step in the second functional, once it is predicted to gain under 4 meV more in the first or 8 meV in the second, and that gain is counted. One that runs out of steps may have up to 50 meV left. The size correction (after Kumagai and Oba) uses a static permittivity of 9.4 to 9.7 by axis.", "Only the nearest neighbours are listed, so longer bonds may be left out.", "The remaining notes are on the crystal's structure and ground state.", "r²SCAN puts Cu's and Ag's filled d levels too high, so such a compound's gap is typically 0.6 to 1.1 eV too narrow, and can close."], "caution": "Some of these results are doubtful; see the notes after them.", "values": {"host_band_gap_eV": 3.08, "stable_charges": [0, -1], "transition_levels": [{"charges": "0/-1", "above_valence_band_eV": null, "below_conduction_band_eV": null}]}, "structure": {"cell": {"a": 5.138, "c": 9.851}, "sites": [["Cu", "2a", 0, 0, 0], ["Cu", "2c", 0, 0.5, 0.25], ["Ga", "2b", 0, 0, 0.5], ["B", "2d", 0, 0.5, 0.75], ["S", "8g", 0.2185, 0.2778, 0.8627]], "relaxed_in": "r²SCAN", "starting_structure": "a calculated one from the Open Quantum Materials Database"}, "ground_state": {"method": "r²SCAN", "program": "our DFT code", "energy_above_hull_meV_per_atom": 9, "magnetic_order": "none"}, "notes_on_the_results": {"notes": ["VASP then ran HSE06 on three of the defect's structures and on the perfect cell, with the atoms held. Those are the states that were stable in r²SCAN or might become so, and the hybrid hasn't tested any other charge. The valence-band top is the perfect cell's highest level, moved by r²SCAN's step from its k-point to the true top, and the gap of 3.1 eV is HSE06's by our DFT code.", "A carrier that is widely spread in r²SCAN isn't shown to be localised in the hybrid. In so small a cell its exchange with itself and the size correction then make its level too deep, so that isn't settled. In our tests such acceptors came out 0.15 to 0.35 eV deeper than measured.", "As the Fermi level rises through the gap, the defect's charge goes from 0 to −1. (0/−1) isn't settled, and came out 0.38 eV above the valence-band top and 2.70 eV below the conduction-band bottom. No positive state was found to be stable in the gap (though the crossing (+1/0) lies only 0.13 eV inside the valence band).", "Counting from the valence-band top, the study from r²SCAN's energies, in the same gap, has (0/−1) at 0.12 eV.", "At a charge of −1, it has 4 S at 2.38 Å, where Ga had 4 S at 2.29 Å. At a charge of 0, with one unpaired electron, it has 4 S at 2.38 Å, where Ga had 4 S at 2.29 Å.", "HSE06 often makes so wide a gap too narrow, by a few tenths of an eV or, in the widest, by over 2 eV, so levels may lie further from one edge or both than is given, and one just inside the true gap may be missed."]}, "run_times": {"this_property": ["Our DFT code, r²SCAN single point (8 atoms, 75 k-points): 9 s on 4 vCPUs (AMD EPYC).", "Our DFT code, HSE06 single point with band energies (8 atoms, 75 k-points, bands at 5 k-points): 46 s on 16 vCPUs (AMD EPYC).", "Our DFT code, r²SCAN single point with band energies (8 atoms, 128 k-points, bands at 4 k-points): 9 s on 4 vCPUs (AMD EPYC).", "Our DFT code, r²SCAN DFPT Γ-point phonons, permittivity and Born charges with their ground state (8 atoms, 128 k-points, further k-points of its own for the field's response): 21 s on 16 vCPUs (AMD EPYC).", "pydefect, finite-size charge corrections, 10 runs: 2 to 3 s each on 4 vCPUs (AMD EPYC), summing to 23 s.", "Its runs, timed or not, include those on the perfect crystal, and the semilocal search for the defect's structures."]}}